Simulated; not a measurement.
{"formula": "Mg3Hg", "space_group": "P6_3/mmc", "property": "Bader charges", "method": {"name": "r²SCAN, with Bader's analysis of the density", "program": "our DFT code", "known_error": "In our tests on over 100 crystals, our DFT code's and VASP's mean charges of an element differed by 0.01 e in the median, and by about 0.3 e at most, in perchlorates, where our DFT code's match a calculation with all the electrons."}, "notes": ["A Bader charge is not an oxidation state: in a salt it's usually smaller, and in an alloy it also counts how the atoms share the space.", "Our own script averages the atoms' charges, and gives any maximum of the density on a bond between two like atoms of a non-metal or metalloid to those atoms.", "Electrons between the atoms, as in an electride, count as an atom's unless the density has a maximum there.", "The values leave out spin–orbit coupling."], "caution": "The crystal's structure or ground state is in some doubt; see the notes after the results.", "structure": {"cell": {"a": 4.82, "c": 8.598}, "sites": [["Mg", "2b", 0, 0, 0.25], ["Mg", "4f", "1/3", "2/3", 0.5781], ["Hg", "2c", "1/3", "2/3", 0.25]], "relaxed_in": "r²SCAN", "starting_structure": "a calculated one from the Materials Project"}, "values": {"mean_charges_e": {"Mg": 1.41, "Hg": -4.24}, "mean_basin_volumes_Å3": {"Mg": 8.7, "Hg": 60.5}}, "ground_state": {"method": "r²SCAN", "program": "our DFT code", "energy_above_hull_meV_per_atom": 28, "magnetic_order": "none"}, "notes_on_the_results": {"notes": ["The remaining notes are on the crystal's structure and ground state.", "Another structure of this formula, one from the Materials Project in space group P6_3/mmc too but with its atoms arranged differently, lies 14 meV per atom below the crystal."]}, "run_times": {"this_property": ["Our DFT code, r²SCAN single point with Bader charges (8 atoms, 600 k-points): 18 s on 4 vCPUs (AMD EPYC)."]}}